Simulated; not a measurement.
{"formula": "MgScVS4", "space_group": "Imma", "property": "magnetic ground state among collinear orders", "method": {"name": "r²SCAN", "program": "dft", "known_error": "On insulators without a U in our tests, it told rightly whether a magnet has a net moment or is an antiferromagnet in 124 of 135, missed measured ordered moments by 0.4 μB on average, and gave an order to 9 of 22 that really have none. Its competing phases and elements may have used any of our builds. Put on one zero, their energies agreed within 0.13 meV per atom in nine of ten, but about one magnetic run in fifty ended in another state."}, "notes": ["The moments are spins alone, and a site's is that within a sphere whose radius is about 0.4 of its atom's shortest bond."], "caution": "Some of these results are doubtful; see the notes after them.", "values": {"magnetic_order": "antiferromagnetic", "kind_of_order_is_decided_in_this_method": true, "net_moment_μB_per_formula_unit": 0.0, "site_moments_μB": {"V": [1.73, -1.73]}, "list_of_orders": [{"order": "the ground state's order (spins opposed in half of the V–V pairs at 3.74 Å, half at 6.35 Å and all at 7.44 Å)", "energy_meV_per_magnetic_atom": -4.0}, {"order": "spins opposed in half of the V–V pairs at 3.74 Å, half at 6.35 Å and none at 7.44 Å", "energy_meV_per_magnetic_atom": -2.7}, {"order": "spins opposed in none of the V–V pairs at 3.74 Å, half at 6.35 Å and all at 7.44 Å", "energy_meV_per_magnetic_atom": -2.7}, {"order": "spins opposed in all of the V–V pairs at 3.74 Å, all at 6.35 Å and none at 7.44 Å", "energy_meV_per_magnetic_atom": -1.7}, {"order": "parallel spins", "energy_meV_per_magnetic_atom": 0}]}, "structure": {"cell": {"a": 7.425, "b": 7.45, "c": 10.346}, "sites": [["Mg", "4e", 0, 0.25, 0.6261], ["Sc", "4a", 0, 0, 0], ["V", "4c", 0.25, 0.25, 0.25], ["S", "8h", 0, 0.0276, 0.2478], ["S", "8i", 0.2372, 0.25, 0.0132]], "relaxed_in": "r²SCAN", "starting_structure": "a calculated one from the Alexandria database"}, "ground_state": {"method": "r²SCAN", "program": "dft", "energy_above_hull_meV_per_atom": 42}, "notes_on_the_results": {"notes": ["By their coarse meshes of k-points, the list's energies can be several meV off.", "Spins are opposed in half of the V–V pairs at 3.71 Å. The spins form (110) layers 2.6 Å apart, two up and two down.", "This is the lowest state found from ten collinear starts. The list's distances and energies, per V, are from rougher runs with fewer k-points, on the structure to which parallel spins first relaxed. With the two compared states relaxed and with the full k-points, this state lies 1.1 meV per V below parallel spins. The list leaves out further states, from −1.4 up. In the list, the state at 0 is a metal.", "Parallel spins gain 11.3 meV per V by a distortion that changes the crystal's symmetry, to which an opposed order led, and the comparison allows for that.", "In its magnetic order, a distortion strains the crystal by up to 0.9% and shifts atoms by up to 0.03 Å, which is averaged out in the structure that is given. Before that averaging, V has 6 S at 2.45 to 2.52 Å.", "Without a U, the gap in r²SCAN of a compound with moments on an open d shell can be several times too narrow."]}}